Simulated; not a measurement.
{"formula": "MnGe2F6", "space_group": "P2_1/c", "property": "magnetocrystalline anisotropy and orbital moments", "method": {"name": "r²SCAN with spin–orbit coupling, in the projected form, by second variation, without the spins' canting", "program": "dft", "known_error": "On insulators with first-row d³ or high-spin d⁵ ions in our tests, it missed the measured anisotropy by up to 0.35 meV per magnetic atom. On eight of those in the DFT code, second variation missed by up to 0.13 meV, which was half of that crystal's measured value, and gave the wrong sign for one with a tiny anisotropy. r²SCAN has no unique form for spins that can tilt. On 60 random magnets with small cells, in the DFT code but with older PAW data and coarser k-meshes, the spin–orbit part in its multicollinear form, which we trust less, differed from the projected form's by a median of 21%, and had the other sign for 6."}, "notes": ["These values belong to the calculated collinear order, which may well not be the real one, and another order would have others.", "Spin–orbit coupling is added to the collinear state by second variation. In r²SCAN the spin moments within atomic spheres are Mn ±4.27 μB. This calculation leaves out the U, so its moments and gap differ from the ground state's. Without spin–orbit coupling, and on a rough k-mesh, the gap is about 3.9 eV.", "The anisotropy is for 0 K, and includes the dipolar energy.", "The remaining notes are on the crystal's structure and ground state.", "In our tests on five chlorides and bromides, the gap in r²SCAN with a U was up to 1.5 eV too narrow. We have tested no fluoride, whose gap may be several eV too narrow.", "r²SCAN+U can choose the wrong magnetic order, or give one to a crystal that really has none."], "caution": "The crystal's structure or ground state is in some doubt; see the notes after the results.", "structure": {"cell": {"a": 5.07, "b": 5.927, "c": 10.871, "beta": 114.17}, "sites": [["Mn", "2a", 0, 0, 0], ["Ge", "4e", 0.3469, 0.1218, 0.3456], ["F", "4e", 0.2415, 0.2132, 0.1667], ["F", "4e", 0.2378, 0.096, 0.887], ["F", "4e", 0.2825, 0.7626, 0.6087]], "relaxed_in": "r²SCAN+U (U = 1.7 eV on Mn)", "starting_structure": "a guess, made by putting other elements into another crystal's structure, and relaxing or resizing it with learned potentials"}, "values": {"anisotropy_constant_MJ_per_m3": 0.013, "anisotropy_energy_meV_per_magnetic_atom": 0.012, "easy_axis": "[1 0 −0.03]", "hard_axis": "[101]", "direction_is_clear_of_the_known_error": false}, "ground_state": {"method": "r²SCAN+U", "program": "dft", "energy_above_hull_meV_per_atom": 44, "magnetic_order": "antiferromagnetic"}, "notes_on_the_results": {"notes": ["In the calculated order, spins are parallel out to 5.93 Å, and opposed in all of the Mn–Mn pairs at 6.19 Å and in all at 6.44 Å. The real crystal's pattern can be another.", "The easiest direction comes out as [1 0 −0.03]. Spins along b cost 0.0124 meV per magnetic atom more, and along [101], the hardest, 0.0549. The barrier between the first two is K = 0.0133 MJ/m³. K is less than semilocal functionals usually miss by in an insulator, so which direction is easier isn't settled.", "In meV per magnetic atom, the energy along b less that along [1 0 −0.03] is made of +0.0008 from spin–orbit coupling in second variation and +0.0116 from the dipolar fields between the atoms (without a sample's shape). Half the change in each element's spin–orbit energy is Mn +0.0009, Ge +0.0004, F −0.0006. That splits what two elements cause together equally between them, and would add up to the first part if second order were exact.", "Orbital moments projected on orthogonalised (Löwdin) atomic orbitals are all under 0.002 μB.", "The dipolar part is summed over the spin density of the run without spin–orbit coupling. It leaves out each atom's field on itself, taking an atom to be all the points that lie nearest to it. With touching spheres as the atoms, it would be +0.0127 meV per magnetic atom, in place of +0.0116.", "In its projected form, r²SCAN sees the spin density only along the direction that is being tested, so a tilt of the spins away from that direction has no exchange field. Symmetry lets the spins cant when they lie along some of these directions. The projected form leaves out the energy of that canting, which can exceed the whole anisotropy, and reverse its sign. Second variation in the multicollinear form, which includes canting but can also give an ion a false anisotropy, above all one of spin ½, would make the whole energy along b less that along [1 0 −0.03] +0.0120 meV per magnetic atom, in place of +0.0124.", "The finest k-mesh has 288 points, with a smearing of 0.05 eV. The directions are compared by their free energies at that smearing. The PAW data and the cutoff, of 627 eV, are the defaults of the DFT code.", "The remaining notes are on the crystal's structure and ground state.", "The crystal's relaxation moved far from the starting structure."]}, "run_times": {"this_property": ["r²SCAN single point (18 atoms, 36 k-points, spin-polarised): 60 s on 4 vCPUs (Intel Xeon).", "NumPy and SciPy, dipolar sum over the spin density: 30 s on 4 vCPUs (Intel Xeon).", "r²SCAN single point with force-theorem magnetic anisotropy, continued from the converged state, 2 runs (18 atoms, 36 k-points, 288-point k-mesh for the non-self-consistent bands, spin-polarised): 7.2 to 11 min each on 4 vCPUs (Intel Xeon).", "Together these used 78 vCPU-minutes."]}}